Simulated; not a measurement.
{"formula": "Mg2Rh4GaGe", "space_group": "P4/mmm", "property": "relaxed structure and formation energy", "method": {"name": "r²SCAN", "program": "dft", "known_error": "On alloys and other crystals with few anions or none in our tests, it missed measured formation enthalpies by 0.05 eV per atom and volumes by 1.5% on average. Its competing phases and elements may have used any of our builds. Put on one zero, their energies agreed within 0.13 meV per atom in nine of ten, but about one magnetic run in fifty ended in another state."}, "notes": ["A learned potential took the relaxation's first steps, and DFT finished it. No distortion of lower symmetry was looked for, except any that an order of spins or orbitals brings, so the crystal may be unstable against one.", "The hull is built from a list of measured and predicted phases of these elements, in the same method. Most of those were relaxed by a learned potential and then loosely by DFT, which in a few left the potential's cell as it was.", "In our tests the cohesive energies of 22 transition metals missed by 0.4 eV per atom on average, and a compound carries its elements' errors in proportion.", "The states at the Fermi level are averaged over about 0.1 eV.", "A label such as Mg1 counts that element's sites, in the structure's order.", "Our list of phases has no other structure of this formula, so none was compared."], "values": {"formation_energy_eV_per_atom": -0.714, "energy_above_hull_meV_per_atom": 0, "cohesive_energy_eV_per_atom": 4.7, "band_gap_eV": 0.0, "states_at_fermi_level_per_eV_per_atom": 0.19, "unenhanced_sommerfeld_coefficient_mJ_per_K2_per_mol_of_atoms": 0.46, "density_g_per_cm3": 9.04, "volume_Å3_per_atom": 13.83, "magnetic_order": "none", "dimensions_of_bonding": 3, "is_polar": false, "nearest_neighbours_Å": {"Mg–Rh": 2.61, "Rh–Ge": 2.61, "Rh–Ga": 2.63}, "neighbours": {"Mg1": "8 Rh at 2.61 Å, 4 Ge at 3.02 Å and 2 Ga at 3.03 Å", "Mg2": "8 Rh at 2.63 Å, 4 Ga at 3.02 Å and 2 Ge at 3.03 Å", "Rh": "4 Mg (2 at 2.61 and 2 at 2.63 Å), 2 Ge at 2.61 Å, 2 Ga at 2.63 Å and 6 Rh (1 at 2.99, 4 at 3.02 and 1 at 3.06 Å)", "Ga": "8 Rh at 2.63 Å and 6 Mg (4 at 3.02 and 2 at 3.03 Å)", "Ge": "8 Rh at 2.61 Å and 6 Mg (4 at 3.02 and 2 at 3.03 Å)"}, "lowest_mixture_of_other_formulas": [{"formula": "MgRh3Ga2", "space_group": "P-3m1", "share_of_atoms": 0.375, "formation_energy_eV_per_atom": -0.778, "structure_is_by_analogy": true}, {"formula": "Mg2Rh3Ge", "space_group": "P-3m1", "share_of_atoms": 0.375, "formation_energy_eV_per_atom": -0.659, "structure_is_from": "OQMD"}, {"formula": "MgRh2Ge", "space_group": "Fm-3m", "share_of_atoms": 0.25, "formation_energy_eV_per_atom": -0.639, "structure_is_from": "the Materials Project"}], "energy_above_that_mixture_meV_per_atom": -15}, "structure": {"cell": {"a": 4.276, "c": 6.052}, "sites": [["Mg", "1a", 0, 0, 0], ["Mg", "1d", 0.5, 0.5, 0.5], ["Rh", "4i", 0, 0.5, 0.247], ["Ga", "1b", 0, 0, 0.5], ["Ge", "1c", 0.5, 0.5, 0]], "relaxed_in": "r²SCAN", "before_relaxation": {"source": "a calculated one from the Open Quantum Materials Database", "space_group": "P4/mmm", "cell": {"a": 4.32, "c": 6.108}, "sites": [["Mg", "1a", 0, 0, 0], ["Mg", "1d", 0.5, 0.5, 0.5], ["Rh", "4i", 0, 0.5, 0.2468], ["Ga", "1b", 0, 0, 0.5], ["Ge", "1c", 0.5, 0.5, 0]]}}, "notes_on_the_results": {"notes": ["The formation energy is relative to hcp Mg, fcc Rh, α-Ga and diamond Ge.", "The relaxed crystal is itself among the listed phases, one from OQMD.", "No lower state came from starting with parallel spins."]}, "run_times": {"relaxation_and_ground_state": ["The learned potential PET-MAD, first guess at the structure, which DFT may not use (8 atoms): 13 s on 4 vCPUs (AMD EPYC).", "r²SCAN single point, 5 runs (8 atoms): from 6 s (256 k-points, light settings) to 13 s (768 k-points) on 4 vCPUs (AMD EPYC), summing to 47 s.", "r²SCAN relaxation (8 atoms, 360 k-points, 4 steps): 14 s on 4 vCPUs (AMD EPYC).", "r²SCAN single point with band energies (8 atoms, 392 k-points, bands at 193 k-points): 16 s on 4 vCPUs (AMD EPYC).", "Together these used 6.0 vCPU-minutes."]}}